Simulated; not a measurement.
{"formula": "Ti4CuAl3", "space_group": "Pmma", "property": "relaxed structure and formation energy", "method": {"name": "r²SCAN", "program": "dft", "known_error": "On alloys and other crystals with few anions or none in our tests, it missed measured formation enthalpies by 0.05 eV per atom and volumes by 1.5% on average. Its competing phases and elements may have used any of our builds. Put on one zero, their energies agreed within 0.13 meV per atom in nine of ten, but about one magnetic run in fifty ended in another state."}, "notes": ["A learned potential took the relaxation's first steps, and DFT finished it. No distortion of lower symmetry was looked for, except any that an order of spins or orbitals brings, so the crystal may be unstable against one.", "The hull is built from a list of measured and predicted phases of these elements, in the same method. Most of those were relaxed by a learned potential and then loosely by DFT, which in a few left the potential's cell as it was.", "In our tests the cohesive energies of 22 transition metals missed by 0.4 eV per atom on average, and a compound carries its elements' errors in proportion.", "The states at the Fermi level are averaged over about 0.1 eV.", "A label such as Ti1 counts that element's sites, in the structure's order.", "The formation energy is relative to ω-Ti (lower in r²SCAN than its usual form), fcc Cu and fcc Al.", "Our list of phases has no other structure of this formula, so none was compared.", "r²SCAN can give a metal moments that are too large, or that the real one lacks, and can choose the wrong order."], "values": {"formation_energy_eV_per_atom": -0.349, "energy_above_hull_meV_per_atom": 42, "cohesive_energy_eV_per_atom": 4.52, "band_gap_eV": 0.0, "states_at_fermi_level_per_eV_per_atom": 0.52, "unenhanced_sommerfeld_coefficient_mJ_per_K2_per_mol_of_atoms": 1.22, "density_g_per_cm3": 4.44, "volume_Å3_per_atom": 15.7, "magnetic_order": "antiferromagnetic", "kind_of_order_is_decided_in_this_method": true, "net_moment_μB_per_formula_unit": 0.0, "dimensions_of_bonding": 3, "is_polar": false, "nearest_neighbours_Å": {"Ti–Ti": 2.7, "Cu–Al": 2.75, "Al–Al": 2.77}, "neighbours": {"Ti1": "4 Ti (1 at 2.74, 2 at 2.77 and 1 at 2.82 Å), 2 Cu at 2.82 Å and 6 Al (2 at 2.83 and 4 at 2.84 Å) [cuboctahedron]", "Ti2": "4 Ti (1 at 2.70, 2 at 2.77 and 1 at 2.87 Å), 6 Al at 2.79 to 2.86 Å and 2 Cu at 2.81 Å [anticuboctahedron]", "Cu": "4 Al (2 at 2.75 and 2 at 2.78 Å) and 8 Ti (4 at 2.81 and 4 at 2.82 Å) [cuboctahedron]", "Al1": "2 Al at 2.77 Å, 2 Cu at 2.78 Å and 8 Ti (4 at 2.84 and 4 at 2.86 Å) [cuboctahedron]", "Al2": "2 Cu at 2.75 Å, 2 Al at 2.78 Å and 8 Ti (2 at 2.79, 2 at 2.82 and 4 at 2.83 Å) [anticuboctahedron]", "Al3": "4 Al (2 at 2.77 and 2 at 2.78 Å) and 8 Ti (2 at 2.83, 4 at 2.84 and 2 at 2.86 Å) [anticuboctahedron]"}, "lowest_mixture_of_other_formulas": [{"formula": "TiAl", "space_group": "P4/mmm", "share_of_atoms": 0.375, "formation_energy_eV_per_atom": -0.444, "structure_is_from": "the Materials Project"}, {"formula": "TiCuAl", "space_group": "Cmcm", "share_of_atoms": 0.375, "formation_energy_eV_per_atom": -0.401, "structure_is_from": "our own calculations"}, {"formula": "Ti3Al", "space_group": "P6_3/mmc", "share_of_atoms": 0.25, "formation_energy_eV_per_atom": -0.296, "structure_is_from": "the Materials Project"}], "energy_above_that_mixture_meV_per_atom": 42}, "structure": {"cell": {"a": 9.175, "b": 5.567, "c": 4.918}, "sites": [["Ti", "4g", 0, 0.2464, 0], ["Ti", "4k", 0.25, 0.2425, 0.314], ["Cu", "2c", 0, 0, 0.5], ["Al", "2d", 0, 0.5, 0.5], ["Al", "2e", 0.25, 0, 0.8099], ["Al", "2f", 0.25, 0.5, 0.8169]], "relaxed_in": "r²SCAN", "before_relaxation": {"source": "a calculated one from the Alexandria database", "space_group": "Pmma", "cell": {"a": 9.186, "b": 5.673, "c": 4.855}, "sites": [["Ti", "4g", 0, 0.2495, 0], ["Ti", "4k", 0.25, 0.2465, 0.3309], ["Cu", "2c", 0, 0, 0.5], ["Al", "2d", 0, 0.5, 0.5], ["Al", "2e", 0.25, 0, 0.827], ["Al", "2f", 0.25, 0.5, 0.8331]]}}, "run_times": {"relaxation_and_ground_state": ["The learned potential PET-MAD, first guess at the structure, which DFT may not use (16 atoms): 10 s on 4 vCPUs (AMD EPYC).", "r²SCAN single point, 2 runs (16 atoms): 9 s (180 k-points, light settings) and 16 s (36 k-points, spin-polarised) on 4 vCPUs (AMD EPYC).", "r²SCAN single point, 50 runs (spin-polarised): from 11 s (16 atoms, 180 k-points, light settings) to 74 s (32 atoms, 192 k-points) on 16 vCPUs, summing to 26 min.", "r²SCAN relaxation, 3 runs (spin-polarised): from 20 s (16 atoms, 150 k-points, 6 steps) to 2.0 min (32 atoms, 192 k-points, 5 steps) on 16 vCPUs (AMD EPYC), summing to 3.4 min.", "r²SCAN single point, 9 runs (spin-polarised, light settings): from 38 s to 5.6 min (both of those: 16 atoms, 180 k-points) on 16 vCPUs (AMD EPYC), summing to 15 min.", "r²SCAN single point with band energies (32 atoms, 192 k-points, bands at 95 k-points, spin-polarised): 1.9 min on 16 vCPUs (AMD EPYC).", "Together these used 12 vCPU-hours."]}}